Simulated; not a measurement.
{"formula": "C14H40N6O16", "space_group": "P-1", "property": "effective masses", "method": {"name": "r²SCAN+rVV10 without spin–orbit coupling or phonons, as the bare bands' conductivity masses, averaged over each edge's carriers at 300 K", "program": "The DFT code and BoltzTraP2 26.3.1"}, "notes": ["A carrier's mass is the harmonic mean over directions.", "The distance to the next band is the least at one k-point, among the states within 0.1 eV of the edge.", "A density-of-states mass gives the effective density of states at 300 K, and can lie under the conductivity mass where a band isn't parabolic.", "Values are capped at 50 mₑ. A heavier mass is only rough, and the interpolation's noise can make it far too light.", "Coordinates of k are in the reciprocal axes of the conventional cell.", "The remaining notes are on the crystal's structure and ground state.", "In a crystal of molecules, the gap in r²SCAN+rVV10 was typically 35 to 45% narrower than by G₀W₀ in our tests."], "values": {"electron_mass_mₑ": "over 50", "electron_masses_by_direction_mₑ": {"at 12° from [01−1]": "over 50", "at 7° from [110]": "over 50", "at 13° from [1−1−1]": "over 50"}, "electron_density_of_states_mass_mₑ": 20, "effective_density_of_conduction_states_at_300_K_per_cm3": 2.2e+21, "conduction_bottom_at": "Γ", "distance_to_the_next_conduction_band_eV": 0.35, "hole_mass_mₑ": 31, "hole_masses_by_direction_mₑ": {"at 14° from [110]": 14, "at 19° from [10−1]": "over 50", "at 14° from [01−1]": "over 50"}, "hole_density_of_states_mass_mₑ": 13, "effective_density_of_valence_states_at_300_K_per_cm3": 1.1e+21, "valence_top_at": "zone-boundary point k = (0, 0, 0.5)", "distance_to_the_next_valence_band_eV": 0.02}, "structure": {"cell": {"a": 8.476, "b": 9.018, "c": 9.241, "alpha": 65.24, "beta": 71.39, "gamma": 84.38}, "sites": [["C", "2i", 0.0531, 0.4287, 0.4853], ["C", "2i", 0.1792, 0.2155, 0.1085], ["C", "2i", 0.2239, 0.0186, 0.3702], ["C", "2i", 0.2432, 0.2695, 0.9207], ["C", "2i", 0.2571, 0.8079, 0.0537], ["C", "2i", 0.2984, 0.7212, 0.9321], ["C", "2i", 0.34, 0.8972, 0.4489], ["H", "2i", 0.0143, 0.3694, 0.9061], ["H", "2i", 0.0547, 0.1576, 0.1611], ["H", "2i", 0.0814, 0.0643, 0.7938], ["H", "2i", 0.104, 0.9587, 0.4017], ["H", "2i", 0.1994, 0.1759, 0.6303], ["H", "2i", 0.1606, 0.4218, 0.7188], ["H", "2i", 0.1658, 0.5074, 0.8507], ["H", "2i", 0.1741, 0.3181, 0.1435], ["H", "2i", 0.2017, 0.1152, 0.4152], ["H", "2i", 0.2121, 0.6921, 0.4861], ["H", "2i", 0.2354, 0.1684, 0.8874], ["H", "2i", 0.3014, 0.8695, 0.5823], ["H", "2i", 0.3208, 0.0063, 0.1374], ["H", "2i", 0.3723, 0.7577, 0.3081], ["H", "2i", 0.3715, 0.3169, 0.8705], ["H", "2i", 0.4069, 0.1582, 0.1534], ["H", "2i", 0.4075, 0.6585, 0.4998], ["H", "2i", 0.3837, 0.4266, 0.4031], ["H", "2i", 0.4689, 0.9457, 0.393], ["H", "2i", 0.4755, 0.6191, 0.7266], ["O", "2i", 0.0016, 0.3495, 0.4256], ["O", "2i", 0.1079, 0.8296, 0.116], ["O", "2i", 0.1803, 0.646, 0.9342], ["O", "2i", 0.1856, 0.062, 0.711], ["O", "2i", 0.1853, 0.4044, 0.5267], ["O", "2i", 0.3809, 0.8492, 0.0795], ["O", "2i", 0.4467, 0.7315, 0.8404], ["O", "2i", 0.4959, 0.5594, 0.6537], ["N", "2i", 0.14, 0.4016, 0.8422], ["N", "2i", 0.2935, 0.0965, 0.1852], ["N", "2i", 0.3342, 0.7411, 0.4318]], "relaxed_in": "r²SCAN+rVV10", "starting_structure": "a measured one from the Crystallography Open Database"}, "ground_state": {"method": "r²SCAN+rVV10", "program": "dft", "energy_above_hull_meV_per_atom": 101, "magnetic_order": "none"}, "notes_on_the_results": {"notes": ["Electrons, whose edge lies at Γ: 160 mₑ at 12° from [01−1], 650 at 7° from [110] and 880 at 13° from [1−1−1], with a harmonic mean of 330. Their density-of-states mass, with all bands and valleys, is 19.7 mₑ. At the edge's own wavevector, the next band lies 0.42 eV higher. Among the states within 0.1 eV of the edge, that vertical distance falls to about 0.35 eV.", "Holes, whose edge lies at the zone-boundary point k = (0, 0, 0.5): 14.2 mₑ at 14° from [110], 52 at 19° from [10−1] and 130 at 14° from [01−1], with a harmonic mean of 30.8. Their density-of-states mass, with all bands and valleys, is 12.5 mₑ. At the edge's own wavevector, the next band lies 0.11 eV lower. Among the states within 0.1 eV of the edge, that vertical distance falls to about 0.02 eV.", "The remaining notes are on the crystal's structure and ground state.", "Its volume ends 5% smaller than in the measured structure from which it began. The calculation leaves out thermal and zero-point expansion."], "on_the_method": {"known_error": "We have no test on crystals of molecules or on bands as narrow as its electrons' and holes', whose masses depend strongly on the functional, and whose real carriers often hop as small polarons."}}, "run_times": {"this_property": ["r²SCAN+rVV10 single point with band energies, 4 runs (76 atoms, 18 k-points): from 13 s (bands at 51 k-points) to 90 s (bands at 320 k-points) on 16 vCPUs, summing to 2.9 min.", "BoltzTraP2, band interpolation and Boltzmann transport (76 atoms, 8 bands, 58 irreducible k-points): 3 s on 4 vCPUs (Intel Xeon).", "Together these used 47 vCPU-minutes."]}}